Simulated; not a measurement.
{"formula": "BaZn", "space_group": "P6_3/mmc", "property": "electric field gradients and quadrupole couplings", "method": {"name": "r²SCAN+rVV10", "program": "dft", "known_error": "In our tests on 74 crystals, 83 quadrupole couplings of various elements lay typically 10% from the measured ones, and within 25% four times in five, though small ones can be far off."}, "notes": ["The gradients are for atoms at rest. Vzz is the tensor's principal value of largest size. A coupling is the size of eQVzz/h, for the isotope's tabulated quadrupole moment Q (Stone, IAEA, INDC(NDS)-0833, 2021). A site's number counts its element's sites in the structure's order."], "caution": "Some of these results are doubtful; see the notes after them.", "structure": {"cell": {"a": 4.654, "c": 16.627}, "sites": [["Ba", "4f", "1/3", "2/3", 0.6252], ["Zn", "2b", 0, 0, 0.25], ["Zn", "2c", "1/3", "2/3", 0.25]], "relaxed_in": "r²SCAN+rVV10", "starting_structure": "a calculated one from the Open Quantum Materials Database"}, "values": {"sites": {"Ba": {"Vzz_1e21_V_per_m2": 1.06, "asymmetry": 0.0, "isotope": "137Ba", "quadrupole_coupling_size_MHz": 6.06, "highest_NQR_line_MHz": 3.03}, "Zn1": {"Vzz_1e21_V_per_m2": 7.1, "asymmetry": 0.0, "Vzz_axis": "along c", "isotope": "67Zn", "quadrupole_coupling_size_MHz": 20.9, "highest_NQR_line_MHz": 6.28}, "Zn2": {"Vzz_1e21_V_per_m2": 6.82, "asymmetry": 0.0, "Vzz_axis": "along c", "isotope": "67Zn", "quadrupole_coupling_size_MHz": 20.1, "highest_NQR_line_MHz": 6.04}}}, "ground_state": {"method": "r²SCAN+rVV10", "program": "dft", "energy_above_hull_meV_per_atom": 7, "magnetic_order": "none"}, "notes_on_the_results": {"notes": ["At Ba, a coarser mesh of k-points may change the gradient by up to a quarter, or by 0.04 × 10²¹ V/m² where it is small."]}, "run_times": {"this_property": ["r²SCAN+rVV10 single point with electric field gradients, 2 runs (8 atoms): 18 s (1,500 k-points) and 21 s (784 k-points) on 16 vCPUs (Intel Xeon)."]}}